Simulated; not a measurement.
{"formula": "BaCuTeF", "space_group": "P4/nmm", "property": "each d shell's own U and V, and the gap and moments with them", "method": {"name": "linear response for U and V in r²SCAN, starting from the crystal as relaxed in r²SCAN", "program": "dft", "settings": {"element": "Cu"}, "run_in": "r²SCAN+U+V", "as_run": ["Linear response in the DFT code, in r²SCAN, gives this crystal no U. Cu has a full d shell, with every orbital at least 97% filled, and a full shell barely responds to a shift of its levels, so that a U from it would mean nothing."], "in_general": "U, the repulsion within a d shell, and V, that with the ligands' p shells, come from their occupations' response to shifted levels, self-consistently in r²SCAN, on the ground state's structure and magnetic order. A U belongs to its functional and orbitals, here the 2+ ions'. Gaps missed measured ones by 0.4 eV on average in chlorides, bromides and chalcogenides, and 1 in oxides. MnF₂'s is over 3 eV too narrow. The DFT code calculates the states, their responses and each U and V. Our own scripts take means, gaps and orbitals' shares from its outputs, and the middle of any V that it gives only as a range."}, "values": {"mean_U_by_linear_response_in_r²SCAN_in_eV": null, "mean_V_to_the_ligands_by_linear_response_in_r²SCAN_in_eV": null, "band_gap_by_r²SCAN+U+V_in_eV": null, "band_gap_by_r²SCAN+U_with_its_own_U_and_no_V_in_eV": null, "largest_moment_of_an_atom_by_r²SCAN+U+V_in_μB": null}, "structure": {"origin_choice": 2, "cell": {"a": 4.422, "c": 9.415}, "sites": [["Ba", "2c", 0.25, 0.25, 0.3433], ["Cu", "2a", 0.75, 0.25, 0], ["Te", "2c", 0.25, 0.25, 0.8401], ["F", "2b", 0.75, 0.25, 0.5]], "relaxed_in": "r²SCAN", "starting_structure": "a calculated one from the Materials Project"}, "notes_on_the_results": {"notes": ["Linear response in the DFT code, in r²SCAN, gives this crystal no U. Cu has a full d shell, with every orbital at least 97% filled, and a full shell barely responds to a shift of its levels, so that a U from it would mean nothing."]}, "run_times": {"this_calculation": ["r²SCAN+U+V ground state (8 atoms, 8 k-points): 6 s on 4 vCPUs (AMD EPYC)."]}}